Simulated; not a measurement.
{"material": "amorphous Mg₀.₆Hf₀.₄O₀.₈₅N₀.₃₇ on SiGe", "family": "amorphous insulators on silicon, germanium and other cubic channels", "design": {"channel": "SiGe", "host": "Mg", "guest": "Hf", "share": 0.4, "nitrogen": 0.3}, "what": "one cell of amorphous Mg₀.₆Hf₀.₄O₀.₈₅N₀.₃₇", "formula": "Hf22Mg33N20O47", "method": "Quenched from the melt with the learned potential PET-MAD, which also gave the vibrations, and relaxed with its cell in r²SCAN (our DFT code). The gap with vibrations is from one snapshot, so its difference from the gap at rest is noisy. A gap is at Γ. It passes over one filled level for every 20 anions, and up to as many empty ones that are spread over fewer than ten atoms. The optical permittivity is from r²SCAN in VASP.", "check_against_measurements": {"summary": "This method failed its check, against internal photoemission from one group on 12 channels and photoemission from seven groups on silicon. Between channels, a change in the insulator's conduction edge over the channel's valence edge was 0.68 eV off (root mean square), where 0.5 was allowed and predicting no change gives 0.70. A change of insulator was 0.69 eV off for electrons, against 0.64, and 0.87 for holes, against 0.92. Without silica, both were about twice as far off as predicting no change. Against internal photoemission, the conduction edges of insulators other than silica lay 0.5 eV too low on silicon, on average, and 0.5 eV too high on germanium. Barriers for holes were 0.7 eV too high on average, and Al₂O₃'s and HfO₂'s on silicon 0.9 to 2.3 eV too high. Nine of the alloy channels weren't compared, SiGe among them. The channel's gap, which the barrier for electrons subtracts, is unchecked, as are the density, the permittivity and the bonds.", "properties": {}}, "caveats": ["By our own rule, a cell is partly crystallised if its cations' strongest Bragg peak is over half a perfect crystal's. Glassy ones have 0.15 to 0.4 of it, and some lie between.", "The hybrid's gaps of these glasses can miss those of real films by about 2 eV either way. Silica's is 9.9 eV against a measured 8.9 (Afanas'ev and Stesmans, 2000)."], "quench_ps": 13.8, "partly_crystallised": false, "density_g_cm3": 6.386, "optical_permittivity_zz": 4.258, "gap_ev": {"r2scan": 3.063, "hse06": 3.796, "dielectric_dependent_pbe0": 4.397, "dielectric_dependent_pbe0_with_vibrations": 4.297}, "cations": {"Hf": {"anions_around": 5.818, "median_bond_angstrom": 2.138}, "Mg": {"anions_around": 4.576, "median_bond_angstrom": 2.056}}, "largest_force_left_ev_angstrom": 0.039, "structure_from_learned_potential": {"lattice_angstrom": [[11.44, 0.0, 0.0], [0.0, 11.44, 0.0], [0.0, 0.0, 11.44]], "sites_fractional": [["Hf", 0.0999, 0.9955, 0.6311], ["O", 0.1191, 0.0184, 0.8224], ["Mg", 0.229, 0.1109, 0.4057], ["O", 0.2949, 0.9891, 0.3116], ["Mg", 0.8808, 0.7958, 0.7221], ["Hf", 0.7899, 0.7438, 0.9579], ["O", 0.1855, 0.6346, 0.7771], ["Mg", 0.0835, 0.8936, 0.9587], ["Mg", 0.9623, 0.0996, 0.8566], ["Mg", 0.2694, 0.4859, 0.7414], ["Mg", 0.1571, 0.9585, 0.2133], ["O", 0.9425, 0.9194, 0.6334], ["O", 0.081, 0.0015, 0.452], ["O", 0.8194, 0.491, 0.3912], ["Mg", 0.9953, 0.8426, 0.4079], ["Hf", 0.9203, 0.5605, 0.5286], ["Mg", 0.4906, 0.648, 0.6267], ["N", 0.8192, 0.3724, 0.7977], ["Hf", 0.1412, 0.4265, 0.0258], ["Mg", 0.2523, 0.8678, 0.4336], ["N", 0.0146, 0.4888, 0.9136], ["Mg", 0.3437, 0.1115, 0.1622], ["N", 0.8797, 0.9608, 0.3331], ["N", 0.4533, 0.9401, 0.8797], ["N", 0.0572, 0.2416, 0.9186], ["Mg", 0.2057, 0.6792, 0.614], ["O", 0.955, 0.7804, 0.883], ["Mg", 0.9585, 0.2077, 0.0763], ["O", 0.46, 0.9796, 0.1342], ["N", 0.1048, 0.1298, 0.2502], ["Mg", 0.1093, 0.7175, 0.1415], ["Mg", 0.5848, 0.9896, 0.0137], ["O", 0.2158, 0.7823, 0.0041], ["Mg", 0.3715, 0.4524, 0.4741], ["O", 0.5748, 0.6046, 0.7672], ["O", 0.1721, 0.1809, 0.5573], ["O", 0.596, 0.655, 0.4933], ["O", 0.9027, 0.1564, 0.7112], ["O", 0.0383, 0.8719, 0.126], ["Hf", 0.8769, 0.9476, 0.1564], ["Mg", 0.0237, 0.6327, 0.8201], ["O", 0.0103, 0.3036, 0.3805], ["N", 0.6971, 0.0041, 0.1651], ["Mg", 0.2678, 0.6382, 0.9271], ["Hf", 0.1627, 0.2913, 0.2486], ["Mg", 0.3424, 0.9119, 0.7193], ["Mg", 0.5145, 0.9314, 0.5583], ["Hf", 0.6941, 0.1842, 0.1213], ["Hf", 0.4949, 0.1064, 0.803], ["Mg", 0.5455, 0.3788, 0.7026], ["N", 0.0916, 0.5624, 0.5071], ["O", 0.4954, 0.2265, 0.1259], ["O", 0.1612, 0.3635, 0.6963], ["O", 0.5481, 0.3808, 0.8777], ["Hf", 0.163, 0.5961, 0.3369], ["O", 0.9253, 0.0426, 0.0107], ["N", 0.546, 0.1157, 0.3911], ["Mg", 0.2983, 0.223, 0.6715], ["Hf", 0.6349, 0.8121, 0.1722], ["O", 0.7972, 0.2801, 0.0204], ["O", 0.2999, 0.4607, 0.9143], ["O", 0.8669, 0.7146, 0.4359], ["O", 0.686, 0.4369, 0.6078], ["Hf", 0.4829, 0.7038, 0.354], ["Hf", 0.9616, 0.1218, 0.3688], ["O", 0.6682, 0.3143, 0.2403], ["Hf", 0.997, 0.356, 0.7955], ["Hf", 0.4121, 0.3331, 0.9915], ["N", 0.4185, 0.0622, 0.6475], ["O", 0.7394, 0.5809, 0.9347], ["O", 0.4305, 0.6962, 0.9336], ["O", 0.2422, 0.0098, 0.0521], ["Mg", 0.6548, 0.495, 0.4523], ["O", 0.4921, 0.4796, 0.0867], ["Mg", 0.4608, 0.9595, 0.3095], ["O", 0.7291, 0.8009, 0.7911], ["Mg", 0.6951, 0.2723, 0.8737], ["Hf", 0.5026, 0.2643, 0.3042], ["N", 0.3558, 0.2084, 0.8564], ["Mg", 0.5182, 0.1827, 0.5592], ["Mg", 0.8158, 0.0347, 0.617], ["O", 0.4758, 0.8101, 0.6738], ["O", 0.3291, 0.2245, 0.3045], ["Hf", 0.8388, 0.6277, 0.2573], ["O", 0.3518, 0.5899, 0.3461], ["Hf", 0.5535, 0.785, 0.8297], ["Hf", 0.7849, 0.2815, 0.6353], ["O", 0.4209, 0.84, 0.4415], ["Hf", 0.378, 0.853, 0.0353], ["N", 0.4508, 0.7533, 0.1822], ["Hf", 0.2088, 0.1484, 0.9414], ["O", 0.6211, 0.1374, 0.9498], ["N", 0.2535, 0.2749, 0.0759], ["N", 0.6313, 0.2057, 0.7029], ["O", 0.518, 0.4191, 0.3839], ["Mg", 0.7432, 0.5352, 0.7545], ["O", 0.4165, 0.327, 0.5982], ["O", 0.0058, 0.6034, 0.2487], ["Mg", 0.7128, 0.7829, 0.4701], ["O", 0.0268, 0.3569, 0.1477], ["O", 0.3454, 0.5667, 0.6055], ["O", 0.6185, 0.8635, 0.3451], ["N", 0.8148, 0.7704, 0.1403], ["Mg", 0.633, 0.4768, 0.1862], ["N", 0.2036, 0.557, 0.1329], ["O", 0.89, 0.6273, 0.6905], ["N", 0.2056, 0.8617, 0.6138], ["Hf", 0.1059, 0.3579, 0.5236], ["O", 0.8049, 0.4906, 0.1545], ["O", 0.6913, 0.9394, 0.5416], ["Hf", 0.7117, 0.034, 0.3815], ["O", 0.9437, 0.3894, 0.5963], ["Mg", 0.3753, 0.5841, 0.1613], ["O", 0.8577, 0.179, 0.222], ["Mg", 0.8461, 0.4481, 0.9878], ["O", 0.6454, 0.6381, 0.2654], ["Mg", 0.869, 0.3605, 0.2689], ["Mg", 0.5502, 0.549, 0.9318], ["N", 0.6288, 0.818, 0.9955], ["O", 0.2184, 0.401, 0.3937], ["N", 0.1498, 0.7698, 0.3316], ["N", 0.8094, 0.1564, 0.481]]}, "structure_after_r2scan": {"lattice_angstrom": [[11.394, 0.0, 0.005], [0.0, 11.406, -0.068], [0.005, -0.068, 11.528]], "sites_fractional": [["Hf", 0.0991, 0.9945, 0.63], ["O", 0.1232, 0.0194, 0.818], ["Mg", 0.2328, 0.1145, 0.4079], ["O", 0.2958, 0.9891, 0.3166], ["Mg", 0.8794, 0.798, 0.7254], ["Hf", 0.7894, 0.7464, 0.9579], ["O", 0.1874, 0.6345, 0.7766], ["Mg", 0.0827, 0.8999, 0.9666], ["Mg", 0.9666, 0.0999, 0.8534], ["Mg", 0.2741, 0.4867, 0.7416], ["Mg", 0.1539, 0.9501, 0.2261], ["O", 0.9411, 0.9182, 0.6329], ["O", 0.0799, 0.0014, 0.4531], ["O", 0.8186, 0.4909, 0.39], ["Mg", 0.9928, 0.8429, 0.409], ["Hf", 0.9175, 0.5626, 0.528], ["Mg", 0.491, 0.6477, 0.6262], ["N", 0.8203, 0.374, 0.7979], ["Hf", 0.1419, 0.4245, 0.0267], ["Mg", 0.2537, 0.8674, 0.4366], ["N", 0.0168, 0.4914, 0.9153], ["Mg", 0.332, 0.1085, 0.1666], ["N", 0.8806, 0.9616, 0.3311], ["N", 0.4478, 0.9402, 0.8807], ["N", 0.0603, 0.2439, 0.9154], ["Mg", 0.2053, 0.6775, 0.6144], ["O", 0.9548, 0.7834, 0.8844], ["Mg", 0.9584, 0.209, 0.0706], ["O", 0.4532, 0.9823, 0.1349], ["N", 0.1123, 0.1292, 0.2553], ["Mg", 0.1058, 0.7139, 0.1386], ["Mg", 0.5784, 0.9916, 0.0156], ["O", 0.2124, 0.779, 0.0058], ["Mg", 0.3725, 0.4508, 0.4735], ["O", 0.5728, 0.6014, 0.7669], ["O", 0.1709, 0.1828, 0.5569], ["O", 0.5957, 0.6546, 0.4921], ["O", 0.9018, 0.1549, 0.7113], ["O", 0.0359, 0.8699, 0.1309], ["Hf", 0.877, 0.951, 0.156], ["Mg", 0.0252, 0.6357, 0.8215], ["O", 0.0098, 0.3058, 0.3794], ["N", 0.6953, 0.0052, 0.1641], ["Mg", 0.2671, 0.6366, 0.9269], ["Hf", 0.1628, 0.2932, 0.2504], ["Mg", 0.3388, 0.9114, 0.722], ["Mg", 0.5121, 0.9295, 0.5608], ["Hf", 0.6953, 0.1843, 0.1187], ["Hf", 0.494, 0.1057, 0.8019], ["Mg", 0.5475, 0.3777, 0.7036], ["N", 0.0891, 0.5636, 0.5053], ["O", 0.5023, 0.2294, 0.125], ["O", 0.1628, 0.3669, 0.6946], ["O", 0.5502, 0.3784, 0.878], ["Hf", 0.1628, 0.599, 0.3356], ["O", 0.9345, 0.0394, 0.0069], ["N", 0.5457, 0.116, 0.3913], ["Mg", 0.297, 0.2252, 0.6725], ["Hf", 0.634, 0.8117, 0.1708], ["O", 0.799, 0.2793, 0.0185], ["O", 0.3014, 0.4599, 0.9157], ["O", 0.8657, 0.7153, 0.4356], ["O", 0.6872, 0.4362, 0.6071], ["Hf", 0.4831, 0.7024, 0.3526], ["Hf", 0.9637, 0.1223, 0.3686], ["O", 0.6756, 0.3124, 0.2428], ["Hf", 0.9985, 0.3596, 0.7951], ["Hf", 0.4151, 0.3331, 0.9925], ["N", 0.4158, 0.0616, 0.6475], ["O", 0.7395, 0.5831, 0.9335], ["O", 0.4294, 0.6951, 0.9353], ["O", 0.2353, 0.0064, 0.0507], ["Mg", 0.6554, 0.4938, 0.4531], ["O", 0.4939, 0.4801, 0.0862], ["Mg", 0.4611, 0.9591, 0.3091], ["O", 0.7267, 0.8025, 0.7923], ["Mg", 0.6979, 0.2693, 0.8713], ["Hf", 0.506, 0.2625, 0.3026], ["N", 0.3561, 0.2089, 0.8559], ["Mg", 0.5166, 0.1813, 0.5599], ["Mg", 0.8144, 0.0342, 0.6164], ["O", 0.4746, 0.8098, 0.6759], ["O", 0.3323, 0.2277, 0.3029], ["Hf", 0.8377, 0.6277, 0.2561], ["O", 0.3511, 0.5896, 0.3452], ["Hf", 0.5508, 0.7844, 0.832], ["Hf", 0.7858, 0.2808, 0.6337], ["O", 0.4224, 0.8385, 0.4418], ["Hf", 0.3737, 0.854, 0.036], ["N", 0.4497, 0.7546, 0.1828], ["Hf", 0.2107, 0.1474, 0.9412], ["O", 0.6218, 0.1352, 0.9467], ["N", 0.2556, 0.2719, 0.0755], ["N", 0.6323, 0.2046, 0.7019], ["O", 0.519, 0.4185, 0.3823], ["Mg", 0.7437, 0.5356, 0.7549], ["O", 0.4172, 0.3273, 0.599], ["O", 0.005, 0.6046, 0.2479], ["Mg", 0.7109, 0.7833, 0.4689], ["O", 0.0274, 0.3541, 0.1466], ["O", 0.3453, 0.5663, 0.6035], ["O", 0.6197, 0.8647, 0.3429], ["N", 0.814, 0.7693, 0.1388], ["Mg", 0.6332, 0.4751, 0.1879], ["N", 0.2037, 0.5535, 0.1366], ["O", 0.8915, 0.6287, 0.6907], ["N", 0.2046, 0.8603, 0.6124], ["Hf", 0.1048, 0.3617, 0.5235], ["O", 0.8045, 0.4905, 0.1531], ["O", 0.6893, 0.9403, 0.5399], ["Hf", 0.7112, 0.0337, 0.3813], ["O", 0.9432, 0.3918, 0.5968], ["Mg", 0.3757, 0.5858, 0.1592], ["O", 0.8635, 0.1735, 0.2165], ["Mg", 0.8452, 0.4493, 0.9861], ["O", 0.6446, 0.6384, 0.2646], ["Mg", 0.8668, 0.3589, 0.2669], ["Mg", 0.551, 0.5479, 0.9315], ["N", 0.6278, 0.8201, 0.9956], ["O", 0.2196, 0.4004, 0.3963], ["N", 0.1496, 0.7726, 0.3307], ["N", 0.8118, 0.1559, 0.4808]]}, "run_times": ["r²SCAN and HSE06 on the channel's crystal in our DFT code (8 atoms): 40 s on 16 vCPUs (AMD EPYC).", "melt, quench and vibrations of the glass with PET-MAD, 6 runs (122 atoms): 2,078 to 2,417 s each on 4 vCPUs (AMD EPYC).", "r²SCAN relaxation of the glass in our DFT code, 6 runs (122 atoms): 138 to 551 s each on 16 vCPUs (AMD EPYC).", "levels of the glass in our DFT code, once with HSE06 and twice with dielectric-dependent PBE0, 6 runs (122 atoms): 634 to 1,197 s each on 16 vCPUs (AMD EPYC).", "melt and quench of the insulator on the channel with PET-MAD, 10 runs (246 atoms): 871 to 1,387 s each on 16 vCPUs (AMD EPYC, Intel Xeon).", "r²SCAN relaxation of the stack in our DFT code, 10 runs (246 atoms): 248 to 1,042 s each on 16 vCPUs (AMD EPYC, Intel Xeon)."]}